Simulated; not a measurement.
{"formula": "NaAuThSe3", "space_group": "Cmcm", "property": "orbital make-up of the electronic states", "method": {"name": "r²SCAN+rVV10, with Löwdin's projections of the states", "program": "our DFT code", "known_error": "In our tests on 61 crystals, our DFT code and VASP agreed within 0.05 eV on a centre and 1 point on a share nine times in ten, but another choice of orbitals often changes a share by 10 to 60% of itself, and typically moves a centre by 0.1 eV, or by 0.3 for an early metal's d and 0.7 for a metal's p."}, "notes": ["Our DFT code projects the states on free atoms' orbitals, made orthogonal by Löwdin's method, and our own script averages over energy, so counts and shares are approximate.", "A shell's centre is the mean energy of the middle 80% of its filled states, over all its element's atoms, and its marks are the means around their 10% and 90% points. Its count includes its share of the bonds, so a formally empty shell has one too.", "Energies are from the valence-band top, and states are counted down to −12 eV, or −17 for Th 6d and Se 4p. A shell may have gaps between its marks, so its centre is a mean and needn't be a level. Weight in a distant band can pull a mark far out, and the centre too.", "The shares of the highest filled and the lowest empty state are means over any states that are degenerate with them. Those within 0.3 eV can differ, since a flatter band nearby can outweigh that state.", "In reality the 5f states of Th are much changed by spin–orbit coupling and by correlation, which are left out, so their figures are only a rough guide.", "The rest of the states lies in shells that aren't named, such as most elements' outer s, or in no orbital, as between the atoms. At the lowest empty state it is so large that the named shells are a poor description. Most metals' empty p shells aren't projected on, so their neighbours' counts and shares take in part of that weight.", "The d shell of Th is wide enough to take in part of the neighbours' states, so its weight in the filled states can be too high.", "The f shell of Th is empty in the free atom, so its count is mixed in from other states, and its weight in the filled states depends much on the projection.", "The remaining notes are on the crystal's structure and ground state.", "The gap in r²SCAN+rVV10 is typically 20 to 30% too narrow, by our tests."], "values": {"filled_shells": {"Au 5d": {"electrons_per_atom": 9.6, "centre_eV": -3.83, "lower_mark_eV": -4.8, "upper_mark_eV": -1.2}, "Th 6d": {"electrons_per_atom": 2.4, "centre_eV": null, "lower_mark_eV": null, "upper_mark_eV": -1.1}, "Th 5f": {"electrons_per_atom": 0.6, "centre_eV": -1.33, "lower_mark_eV": -3.8, "upper_mark_eV": -0.4}, "Se 4p": {"electrons_per_atom": 4.6, "centre_eV": -2.38, "lower_mark_eV": -4.7, "upper_mark_eV": -0.7}}, "shares_within_0.3_eV_of_the_valence_band_top_percent": {"Se 4p": 64, "Au 5d": 22, "Th 5f": 9, "Th 6d": 2, "the rest": 2}, "shares_within_0.3_eV_of_the_conduction_band_bottom_percent": {"Th 6d": 41, "Se 4p": 19, "Th 5f": 2, "Au 5d": 1, "the rest": 37}, "shares_of_the_highest_filled_state_percent": {"Se 4p": 65, "Au 5d": 23, "Th 5f": 11, "the rest": 1}, "shares_of_the_lowest_empty_state_percent": {"Se 4p": 20, "Th 6d": 17, "the rest": 63}}, "structure": {"cell": {"a": 4.172, "b": 13.614, "c": 10.846}, "sites": [["Na", "4c", 0, 0.2398, 0.25], ["Au", "4c", 0, 0.5312, 0.25], ["Th", "4a", 0, 0, 0], ["Se", "4c", 0, 0.9085, 0.25], ["Se", "8f", 0, 0.3563, 0.5588]], "relaxed_in": "r²SCAN+rVV10", "starting_structure": "a calculated one from the Open Quantum Materials Database"}, "ground_state": {"method": "r²SCAN+rVV10", "program": "our DFT code", "energy_above_hull_meV_per_atom": 64, "magnetic_order": "none"}, "notes_on_the_results": {"notes": ["Part of Th 6d lies far down, among the s bands, which pull its lower mark down to −11.2 eV, and can pull its centre too, which comes out at −3.52 eV, so neither is given as a value.", "These states are calculated without spin–orbit coupling, which would split Au 5d, Se 4p, Th 5f and Th 6d."]}, "run_times": {"this_property": ["Our DFT code, r²SCAN+rVV10 single point with density of states (12 atoms, 147 k-points, 980-point k-mesh for the density of states): 53 s on 16 vCPUs (Intel Xeon)."]}}